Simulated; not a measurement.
{"series": "Capture at the levels of B_Mg in rock-salt MgO", "what_changes": "the charge", "about": "These values are gathered from the members' own records, and the series may have further members that aren't given here. A pair of members is compared in the methods that have both. The methods disagree on it if two put it in opposite orders, each by more than any stated margin, and it's otherwise too close to tell if one is within that margin. Signs are counted likewise. A percentage is null where the mean size is within the margin. Agreement between methods doesn't show that they're right.", "quantities": [{"quantity": "the level above the valence band, in eV", "methods_and_checks": ["DFT, in supercells of 120 to 224 sites, with the screened hybrid HSE06, r²SCAN with 1/ε∞ of exact exchange (DD-r²SCAN), the middle-range hybrid HISS and plain r²SCAN. Each has its own band edges and its own curves, along the line between the two charges' minima. A small v is a vacancy. HSE06's levels passed their lab check, missing 55 measured ones, mostly in Si, Ge and GaN, by 0.13 eV on average (10% of the gap), while HISS's and r²SCAN's failed it. HSE06's differences within a host missed by 0.14 eV, nearly their own mean size, its only three in oxides were about 0.4 eV too shallow, and no gate oxide or silicon nitride was checked."], "members": [{"member": "(+1/0)", "HSE06": 5.69, "DD-r²SCAN": 6.76, "HISS": 6.38, "r²SCAN": 4.74}, {"member": "(0/-1)", "note": "Its own record has further notes.", "HSE06": 6.21, "DD-r²SCAN": 7.47, "HISS": 7.02, "r²SCAN": 5.43}], "agreement": {"margin": 0.03, "all methods": {"on_each_member's_sign": {"agree": 2, "disagree": 0}, "on_each_pair's_order": {"disagree": 0}}, "DD-r²SCAN against HSE06": {"on_each_member's_sign": {"agree": 2, "disagree": 0}, "on_each_pair's_order": {"disagree": 0}, "mean_difference": 1.16, "mean_absolute_difference_as_percent_of_the_mean_size": 19.6, "mean_absolute_difference_in_changes_between_members_as_percent_of_their_mean_size": 36.5}, "HISS against HSE06": {"on_each_member's_sign": {"agree": 2, "disagree": 0}, "on_each_pair's_order": {"disagree": 0}, "mean_difference": 0.75, "mean_absolute_difference_as_percent_of_the_mean_size": 12.6, "mean_absolute_difference_in_changes_between_members_as_percent_of_their_mean_size": 23.1}, "r²SCAN against HSE06": {"on_each_member's_sign": {"agree": 2, "disagree": 0}, "on_each_pair's_order": {"disagree": 0}, "mean_difference": -0.865, "mean_absolute_difference_as_percent_of_the_mean_size": 14.5, "mean_absolute_difference_in_changes_between_members_as_percent_of_their_mean_size": 32.7}}}, {"quantity": "the mean of the two charges' relaxation energies, in eV", "methods_and_checks": ["DFT, in supercells of 120 to 224 sites, with the screened hybrid HSE06, r²SCAN with 1/ε∞ of exact exchange (DD-r²SCAN), the middle-range hybrid HISS and plain r²SCAN. Each has its own band edges and its own curves, along the line between the two charges' minima. A small v is a vacancy. These missed their lab check: 20 in HSE06, mostly in GaN, were too large by 0.17 eV on average (53% of their mean), as an offset and not a factor, though changes within a host were good to 28%."], "members": [{"member": "(+1/0)", "note": "HSE06's, DD-r²SCAN's, HISS's and r²SCAN's rest on an extended curve.", "HSE06": 1.91, "DD-r²SCAN": 2.13, "HISS": 2.11, "r²SCAN": 1.86}, {"member": "(0/-1)", "note": "Its own record has further notes. HSE06's and r²SCAN's rest on an extended curve.", "HSE06": 2.25, "DD-r²SCAN": 2.58, "HISS": 2.58, "r²SCAN": 2.13}], "agreement": {"margin": 0.03, "all methods": {"on_each_member's_sign": {"agree": 2, "disagree": 0}, "on_each_pair's_order": {"disagree": 0}}, "DD-r²SCAN against HSE06": {"on_each_member's_sign": {"agree": 2, "disagree": 0}, "on_each_pair's_order": {"disagree": 0}, "mean_difference": 0.275, "mean_absolute_difference_as_percent_of_the_mean_size": 13.2, "mean_absolute_difference_in_changes_between_members_as_percent_of_their_mean_size": 32.4}, "HISS against HSE06": {"on_each_member's_sign": {"agree": 2, "disagree": 0}, "on_each_pair's_order": {"disagree": 0}, "mean_difference": 0.265, "mean_absolute_difference_as_percent_of_the_mean_size": 12.7, "mean_absolute_difference_in_changes_between_members_as_percent_of_their_mean_size": 38.2}, "r²SCAN against HSE06": {"on_each_member's_sign": {"agree": 2, "disagree": 0}, "on_each_pair's_order": {"disagree": 0}, "mean_difference": -0.085, "mean_absolute_difference_as_percent_of_the_mean_size": 4.1, "mean_absolute_difference_in_changes_between_members_as_percent_of_their_mean_size": 20.6}}}, {"quantity": "the classical barrier to capturing an electron, in eV, where the level is in the gap and the curves give one under 2.5", "methods_and_checks": ["DFT, in supercells of 120 to 224 sites, with the screened hybrid HSE06, r²SCAN with 1/ε∞ of exact exchange (DD-r²SCAN), the middle-range hybrid HISS and plain r²SCAN. Each has its own band edges and its own curves, along the line between the two charges' minima. A small v is a vacancy. These missed their lab check: half of 16 in HSE06 were 0.12 to 2.3 eV where the measured activation energy is under 0.09, so a high one doesn't show that the real capture is slow."], "members": [{"member": "(+1/0)", "note": "HSE06's, DD-r²SCAN's, HISS's and r²SCAN's rest on an extended curve.", "DD-r²SCAN": 0.01, "HISS": 0.05}, {"member": "(0/-1)", "note": "Its own record has further notes."}]}]}